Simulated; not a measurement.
{"formula": "LiH3As2O7", "space_group": "C2/m", "property": "orbital make-up of the electronic states", "method": {"name": "r²SCAN, with Löwdin's projections of the states", "program": "our DFT code", "known_error": "In our tests on 61 crystals, our DFT code and VASP agreed within 0.05 eV on a centre and 1 point on a share nine times in ten, but another choice of orbitals often changes a share by 10 to 60% of itself, and typically moves a centre by 0.1 eV, or by 0.3 for an early metal's d and 0.7 for a metal's p."}, "notes": ["Our DFT code projects the states on free atoms' orbitals, made orthogonal by Löwdin's method, and our own script averages over energy, so counts and shares are approximate.", "A shell's centre is the mean energy of the middle 80% of its filled states, over all its element's atoms, and its marks are the means around their 10% and 90% points. Its count includes its share of the bonds, so a formally empty shell has one too.", "What a shell has below the lowest energy that is counted, as in the 2s bands of N, O and F, is left out, so its count can be short.", "Energies are from the valence-band top, and states are counted down to −12 eV, or −17 for As 4s. A shell may have gaps between its marks, so its centre is a mean and needn't be a level. Weight in a distant band can pull a mark far out, and the centre too.", "The shares of the highest filled and the lowest empty state are means over any states that are degenerate with them. Those within 0.3 eV can differ, since a flatter band nearby can outweigh that state.", "The rest of the states lies in shells that aren't named, such as most elements' outer s, or in no orbital, as between the atoms. Most metals' empty p shells aren't projected on, so their neighbours' counts and shares take in part of that weight.", "The remaining notes are on the crystal's structure and ground state.", "The gap in r²SCAN is typically 20 to 30% too narrow, by our tests."], "values": {"filled_shells": {"H 1s": {"electrons_per_atom": 0.3, "centre_eV": -6.13, "lower_mark_eV": -9.1, "upper_mark_eV": -3.4}, "As 4s": {"electrons_per_atom": 0.6, "centre_eV": -9.23, "lower_mark_eV": -10.3, "upper_mark_eV": -5.9}, "As 4p": {"electrons_per_atom": 1.2, "centre_eV": -5.05, "lower_mark_eV": -7.6, "upper_mark_eV": -2.5}, "O 2p": {"electrons_per_atom": 5.0, "centre_eV": -2.42, "lower_mark_eV": -6.6, "upper_mark_eV": -0.3}}, "shares_within_0.3_eV_of_the_valence_band_top_percent": {"O 2p": 98, "the rest": 1}, "shares_within_0.3_eV_of_the_conduction_band_bottom_percent": {"As 4s": 32, "O 2p": 26, "H 1s": 7, "As 4p": 1, "the rest": 35}, "shares_of_the_highest_filled_state_percent": {"O 2p": 98, "the rest": 1}, "shares_of_the_lowest_empty_state_percent": {"As 4s": 31, "O 2p": 23, "H 1s": 7, "the rest": 39}}, "structure": {"cell": {"a": 11.465, "b": 9.175, "c": 5.62, "beta": 115.52}, "sites": [["Li", "4g", 0, 0.1512, 0], ["H", "4i", 0.3121, 0, 0.6743], ["H", "8j", 0.1309, 0.1522, 0.5058], ["As", "4h", 0, 0.3472, 0.5], ["As", "4i", 0.2707, 0, 0.0443], ["O", "4i", 0.1336, 0, 0.0674], ["O", "4i", 0.2325, 0, 0.7106], ["O", "4i", 0.4233, 0, 0.5902], ["O", "8j", 0.0747, 0.2197, 0.3709], ["O", "8j", 0.1368, 0.346, 0.8389]], "relaxed_in": "r²SCAN", "starting_structure": "a measured one from the Crystallography Open Database"}, "ground_state": {"method": "r²SCAN", "program": "our DFT code", "energy_above_hull_meV_per_atom": 0, "magnetic_order": "none"}, "run_times": {"this_property": ["Our DFT code, r²SCAN single point with density of states (26 atoms, 80 k-points, 704-point k-mesh for the density of states): 33 s on 16 vCPUs (AMD EPYC)."]}}